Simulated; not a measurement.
{"formula": "ZnO", "space_group": "P6_3mc", "property": "a dopant's or impurity's charge states, levels and formation energy", "of": {"defect": "Mo on Zn's site"}, "series": ["Guests on Zn's site in ZnO (P6_3mc)", "Mo on Zn's site in different crystals"], "results": {"r²SCAN": {"method": {"name": "r²SCAN supercell at one k-point, searched from several starting structures in PBEsol, corrected for its size, and set against HSE06's band edges, with the energies of the states that are stable or nearly so from a larger supercell of 140 atoms", "program": "VASP 6.6.1 for the supercells and the alignment of the band edges, and our DFT code for the host's permittivities, gap in HSE06 and competing phases, with our own scripts for the search, the relaxations and the size correction", "known_error": "As it's run here, against 33 measured levels of 4d and 5d metals on a site (21 in Si or Ge), this method was 0.18 eV off on average, or 14% of the gap (35% at worst), and mostly too high, where guessing mid-gap is 26% off. Any that it didn't find in the gap (5) count as at its edge. That passed our mark. The tests of the method as it's run here weren't blind: the calculation, and our rules for which values count, were refined after results on those cases had been seen, though nothing was fitted to them. Formation energies were checked only for 8 interstitial 3d metals in Si, and were 0.43 eV (16%) from measured ones on average, and mostly too low.", "formation_energies": "They are VASP's, all lowered by 0.18 eV, which is our DFT code's difference from it on single points at a charge of +3, each with its own elements. That is because VASP's PAW files here are lighter."}, "values": {"host_band_gap_in_HSE06_eV": 2.54, "stable_charges": [4, 3, 2, 1], "further_charges_may_be_stable": true, "transition_levels": [{"charges": "+4/+3", "above_valence_band_eV": 0.48, "below_conduction_band_eV": 2.06}, {"charges": "+3/+2", "above_valence_band_eV": 1.31, "below_conduction_band_eV": 1.23}, {"charges": "+2/+1", "above_valence_band_eV": null, "below_conduction_band_eV": null}], "formation_energy_with_fermi_level_at_valence_band_top_eV": {"+4": -4.61, "+3": -4.13, "+2": -2.82, "+1": null}, "formation_energy_with_fermi_level_in_mid_gap_eV": -0.31, "growth_for_these_energies": {"favours_the_defect": "most", "chemical_potentials_from_elements_at_0_K_eV": {"Mo": -0.07, "Zn": -0.08}, "in_equilibrium_with": ["solid MoZn₃ from OQMD", "solid Zn₂Mo₃O₈ from OQMD"]}, "unpaired_electrons": {"+4": 0, "+3": 1, "+2": 2}, "capture_of_a_carrier": {"charge_before": 2, "captures": "hole", "zero_phonon_line_eV": 1.31, "relaxation_energy_eV": 1.1, "mean_phonon_energy_meV": null, "huang_rhys_factor": null, "classical_barrier_to_nonradiative_capture_eV": 0.01, "emission_peak_if_radiative_eV": null, "emission_width_at_300_K_eV": null}}, "bader_charges": {"method": "Bader's partition of r²SCAN's density in our DFT code, on VASP's structures and spins, in units of e. They are usually much smaller than formal charges.", "by_the_cell's_charge": {"+4": {"guest": 2.73, "atom_that_it_replaces": 1.29, "nearest_neighbours": [{"element": "O", "count": 4, "mean_charge": -1.06, "in_the_perfect_crystal": -1.29}]}, "+3": {"guest": 2.51, "atom_that_it_replaces": 1.29, "nearest_neighbours": [{"element": "O", "count": 5, "mean_charge": -1.19, "in_the_perfect_crystal": -1.29}]}, "+2": {"guest": 2.15, "atom_that_it_replaces": 1.29, "nearest_neighbours": [{"element": "O", "count": 4, "mean_charge": -1.21, "in_the_perfect_crystal": -1.29}]}}}, "second_code": {"method": "Our DFT code repeated the stable states in r²SCAN as single points on VASP's structures and spins, with its own PAW files and its own energies of the elements. It then searched each for a lower electronic state, with the spin free and the atoms held. The structures, the band edges, any change in a larger supercell and any hydrogen-like estimate are taken from the first calculation, so those aren't checked.", "levels_above_valence_band": {"(+4/+3)": {"VASP_eV": 0.48, "dft_eV": 0.53, "difference_as_percent_of_the_gap": 2.0}, "(+3/+2)": {"VASP_eV": 1.31, "dft_eV": 1.37, "difference_as_percent_of_the_gap": 2.4}}, "formation_energy_from_the_elements_in_mid_gap": {"dft_eV": -0.3, "difference_as_percent": -145.1}, "search_by_charge": {"+4": "It found no state more than 0.05 eV lower.", "+3": "It found no state more than 0.05 eV lower.", "+2": "It found no state more than 0.05 eV lower."}}, "g0w0": {"method": "Our DFT code ran G₀W₀ from r²SCAN, without spin–orbit coupling, on the host's own cell, with a k-mesh of 5×5×3, and on the defect's closed shells, with the supercell's 72 sites and one k-point. A closed shell's quasiparticle gives the level with the atoms held, and our own code corrects that for the cell's size, taking its charge as a point. VASP's energy of the relaxation that follows is added where an electron leaves, and subtracted where one arrives. A level that takes several electrons at once is the mean of its steps. These levels weren't converged in the cell's size or checked against measurements, and a d or f level can depend strongly on the functional from which G₀W₀ starts.", "host's_gap_eV": 3.06, "levels": {"(+4/+3)": {"r²SCAN's_level_as_percent_of_HSE06's_gap": 19, "G₀W₀'s_level_above_its_valence_band_eV": 0.62, "as_percent_of_its_gap": 20, "steps": [{"from_charge": 4, "to_charge": 3, "G₀W₀'s_level_with_the_atoms_held_eV": 1.57, "r²SCAN's_relaxation_energy_eV": 1.05, "change_in_a_larger_supercell_eV": 0.1}]}}}}, "HSE06": {"method": {"name": "HSE06 supercell at one k-point, with the atoms relaxed from where r²SCAN left them after a search in PBEsol, and corrected for its size, with r²SCAN's changes of energy in a larger supercell of 140 atoms", "program": "Our DFT code, after the semilocal runs in VASP 6.6.1, with our own scripts for the search, the relaxations and the size correction", "known_error": "As it's run here, against 33 measured levels of 4d and 5d metals on a site (21 in Si or Ge), this method was 0.12 eV off on average, or 10% of the gap (32% at worst), and mostly too high, where guessing mid-gap is 26% off. Any that it didn't find in the gap (6) count as at its edge. That passed our mark. The tests of the method as it's run here weren't blind: the calculation, and our rules for which values count, were refined after results on those cases had been seen, though nothing was fitted to them."}, "values": {"host_band_gap_eV": 2.54, "stable_charges": null, "transition_levels": [{"charges": "+4/+3", "above_valence_band_eV": 0.32, "below_conduction_band_eV": 2.23}, {"charges": "+3/+2", "above_valence_band_eV": 1.25, "below_conduction_band_eV": 1.3}, {"charges": "+2/+1", "above_valence_band_eV": null, "below_conduction_band_eV": null}, {"charges": "+1/0", "above_valence_band_eV": null, "below_conduction_band_eV": null}], "capture_of_a_carrier": {"charge_before": 3, "captures": "electron", "zero_phonon_line_eV": 1.3, "relaxation_energy_eV": 0.83, "mean_phonon_energy_meV": 80, "huang_rhys_factor": null, "classical_barrier_to_nonradiative_capture_eV": 0.06, "emission_peak_if_radiative_eV": null, "emission_width_at_300_K_eV": null}}}, "DD-RSH-CAM": {"method": {"name": "DD-RSH-CAM supercell at one k-point, with the atoms relaxed from where r²SCAN left them after a search in PBEsol, and corrected for its size, with r²SCAN's changes of energy in a larger supercell of 140 atoms", "program": "Our DFT code, after the semilocal runs in VASP 6.6.1, with our own scripts for the search, the relaxations and the size correction", "known_error": "As it's run here, against 31 measured levels of 4d and 5d metals on a site (21 in Si or Ge), this method was 0.17 eV off on average, or 13% of the gap (32% at worst), and mostly too high, where guessing mid-gap is 25% off. Any that it didn't find in the gap (6) count as at its edge. That passed our mark. It gave no value for 2 more. The tests of the method as it's run here weren't blind: the calculation, and our rules for which values count, were refined after results on those cases had been seen, though nothing was fitted to them."}, "values": {"host_band_gap_eV": 3.94, "stable_charges": null, "transition_levels": [{"charges": "+4/+3", "above_valence_band_eV": 1.12, "below_conduction_band_eV": 2.82}, {"charges": "+3/+2", "above_valence_band_eV": 1.93, "below_conduction_band_eV": 2.01}, {"charges": "+2/+1", "above_valence_band_eV": null, "below_conduction_band_eV": null}, {"charges": "+1/0", "above_valence_band_eV": null, "below_conduction_band_eV": null}], "capture_of_a_carrier": {"charge_before": 3, "captures": "electron", "zero_phonon_line_eV": 2.01, "relaxation_energy_eV": 1.01, "mean_phonon_energy_meV": 88, "huang_rhys_factor": null, "classical_barrier_to_nonradiative_capture_eV": 0.24, "emission_peak_if_radiative_eV": 0.99, "emission_width_at_300_K_eV": 0.73}}}}, "formation_energy_from_the_elements_in_mid_gap": {"about": "The guest comes from its element at 0 K, and any atom that it replaces returns to its own, so no compound limits their chemical potentials. The Fermi level is in the middle of HSE06's gap, and each method has its own lowest charge there. The elements have r²SCAN's structures and magnetic orders in each method, but for weak moments and moves worth under 0.05 eV, and any change that r²SCAN found in a larger supercell is added in each. Unless it's noted otherwise, the r²SCAN and rev-vdW-DF2 values are VASP's, shifted by our DFT code's difference from it on single points in r²SCAN. The HSE06 value comes from the same code and supercells as its levels, with no dispersion forces. The rev-vdW-DF2 value comes from single points in VASP on r²SCAN's structures and spins, at each charge within 0.5 eV of the lowest in r²SCAN. HSE06's and rev-vdW-DF2's formation energies haven't been checked against measurements.", "r²SCAN": {"program": "VASP, shifted towards our DFT code", "charge": 3, "energy_eV": -0.3}, "HSE06": {"no_value": "It isn't settled in this method."}, "rev-vdW-DF2": {"program": "VASP, shifted towards our DFT code", "charge": 3, "energy_eV": -0.23}, "agreement": {"on_the_sign": "they agree", "spread_eV": 0.07, "spread_as_percent_of_the_mean_size": 26}}, "explaining_quantities": {"about": "These are for the first supercell, and the charges that came out stable, except those whose energy is only an estimate. Each functional relaxes from the last one's structure, and stops once it's predicted to gain under 8 meV more (16 in r²SCAN, after its first step), so distances may be a few hundredths of an Å off its own minimum, or still the last one's. One k-point can split bonds that should be equal, by as much as 6% for a soft centre in a narrow gap, and so a splitting of that size doesn't show a real distortion. A guest's move off its site may be false too. Orbitals are Kohn–Sham ones at the supercell's one k-point, which misses the band edges, and count from that functional's own valence-band top with no correction for the cell's charge, so they aren't transition levels. The nearest atoms needn't all be bonded.", "host_band_edges_on_r²SCAN's_structure_with_the_mean_potentials_aligned": {"r²SCAN": {"valence_band_top_eV": 0.0, "conduction_band_bottom_eV": 1.23}, "HSE06": {"valence_band_top_eV": -0.91, "conduction_band_bottom_eV": 1.63}}, "host_static_permittivity_in_r²SCAN_principal_values": [8.8, 8.8, 9.7], "r²SCAN": {"moments_and_shares": "within VASP's atomic spheres", "nearest_atoms_of_the_replaced_atom_Å": {"O": [1.97, 1.97, 1.97, 1.98]}, "by_charge": {"+4": {"nearest_atoms_Å": {"O": [1.76, 1.79, 1.79, 1.79]}, "guest_off_its_site_Å": 0.03, "largest_move_of_a_host_atom_Å": 0.25, "the_cell's_moment_μB": 0, "highest_filled_orbital": {"eV": -0.16, "percent_on_the_guest": 0}, "lowest_empty_orbital": {"eV": 1.19, "percent_on_the_guest": 67}}, "+3": {"nearest_atoms_Å": {"O": [1.81, 1.88, 1.9, 1.99, 2.18]}, "guest_off_its_site_Å": 0.29, "largest_move_of_a_host_atom_Å": 0.79, "the_cell's_moment_μB": 1, "moment_on_the_guest_μB": 0.83, "highest_filled_orbital": {"eV": 0.54, "percent_on_the_guest": 67}, "lowest_empty_orbital": {"eV": 1.33, "percent_on_the_guest": 72}}, "+2": {"nearest_atoms_Å": {"O": [1.93, 1.93, 1.93, 1.99]}, "guest_off_its_site_Å": 0.17, "largest_move_of_a_host_atom_Å": 0.18, "the_cell's_moment_μB": 2, "moment_on_the_guest_μB": 1.63, "highest_filled_orbital": {"eV": 0.81, "percent_on_the_guest": 68}, "lowest_empty_orbital": {"eV": 1.98, "percent_on_the_guest": 4}}}}, "HSE06": {"moments_and_shares": "Hirshfeld's and Voronoi's, in our DFT code", "nearest_atoms_of_the_replaced_atom_Å": {"O": [1.97, 1.97, 1.97, 1.98]}, "by_charge": {"+4": {"is_settled": false, "nearest_atoms_Å": {"O": [1.75, 1.77, 1.78, 1.78]}, "guest_off_its_site_Å": 0.03, "largest_move_of_a_host_atom_Å": 0.27, "the_cell's_moment_μB": 0, "highest_filled_orbital": {"eV": -0.19, "percent_on_the_guest": 0}, "lowest_empty_orbital": {"eV": 2.54, "percent_on_the_guest": 55}}, "+3": {"is_settled": false, "nearest_atoms_Å": {"O": [1.79, 1.86, 1.88, 1.97, 2.16]}, "guest_off_its_site_Å": 0.28, "largest_move_of_a_host_atom_Å": 0.81, "the_cell's_moment_μB": 1, "moment_on_the_guest_μB": 0.79, "highest_filled_orbital": {"eV": 0.61, "percent_on_the_guest": 55}, "lowest_empty_orbital": {"eV": 2.83, "percent_on_the_guest": 60}}, "+2": {"is_settled": false, "nearest_atoms_Å": {"O": [1.91, 1.91, 1.91, 1.97]}, "guest_off_its_site_Å": 0.18, "largest_move_of_a_host_atom_Å": 0.19, "the_cell's_moment_μB": 2, "moment_on_the_guest_μB": 1.57, "highest_filled_orbital": {"eV": 0.96, "percent_on_the_guest": 57}, "lowest_empty_orbital": {"eV": 3.27, "percent_on_the_guest": 2}}}}, "DD-RSH-CAM": {"moments_and_shares": "Hirshfeld's and Voronoi's, in our DFT code", "nearest_atoms_of_the_replaced_atom_Å": {"O": [1.97, 1.97, 1.97, 1.98]}, "by_charge": {"+4": {"is_settled": false, "nearest_atoms_Å": {"O": [1.73, 1.75, 1.75, 1.75]}, "guest_off_its_site_Å": 0.02, "largest_move_of_a_host_atom_Å": 0.29, "the_cell's_moment_μB": 0, "highest_filled_orbital": {"eV": -0.22, "percent_on_the_guest": 0}, "lowest_empty_orbital": {"eV": 4.11, "percent_on_the_guest": 55}}, "+3": {"is_settled": false, "nearest_atoms_Å": {"O": [1.77, 1.85, 1.86, 1.96, 2.13]}, "guest_off_its_site_Å": 0.28, "largest_move_of_a_host_atom_Å": 0.83, "the_cell's_moment_μB": 1, "moment_on_the_guest_μB": 0.81, "highest_filled_orbital": {"eV": 0.61, "percent_on_the_guest": 54}, "lowest_empty_orbital": {"eV": 4.33, "percent_on_the_guest": 60}}, "+2": {"is_settled": false, "nearest_atoms_Å": {"O": [1.9, 1.9, 1.9, 1.96]}, "guest_off_its_site_Å": 0.15, "largest_move_of_a_host_atom_Å": 0.18, "the_cell's_moment_μB": 2, "moment_on_the_guest_μB": 1.6, "highest_filled_orbital": {"eV": 0.98, "percent_on_the_guest": 56}, "lowest_empty_orbital": {"eV": 4.67, "percent_on_the_guest": 2}}}}}, "structure": {"host": {"relaxed_in": "r²SCAN", "relaxed_by": "our DFT code", "cell": {"a": 3.235, "c": 5.212}, "sites": [["Zn", "2b", "1/3", "2/3", 0], ["O", "2b", "1/3", "2/3", 0.3796]], "starting_structure": "a measured one from the Crystallography Open Database"}, "defect_in_r²SCAN": {"supercell_vectors_Å": [[9.706, 0.0, 0.0], [4.853, 8.406, 0.0], [0.0, 0.0, 10.423]], "the_16_nearest_atoms_from_the_guest_by_charge_Å": {"+4": [["O", 0.01, 0.01, 1.76], ["O", -1.48, -0.85, -0.55], ["O", 0.02, 1.71, -0.54], ["O", 1.49, -0.83, -0.54], ["O", 0.01, 0.0, -3.1], ["Zn", -1.62, -2.95, 0.06], ["Zn", -3.36, 0.08, 0.06], ["Zn", -1.73, 2.91, 0.07], ["Zn", 1.65, -2.95, 0.06], ["Zn", 3.39, 0.08, 0.07], ["Zn", 1.76, 2.9, 0.07], ["Zn", -1.66, -0.96, -2.82], ["Zn", 1.67, -0.95, -2.83], ["Zn", 0.01, 1.92, -2.83], ["Zn", -1.79, -1.03, 2.76], ["Zn", 1.8, -1.03, 2.76]], "+3": [["O", -1.57, -0.89, -0.17], ["O", 1.67, -0.84, -0.23], ["O", 0.09, 1.88, -0.25], ["O", 0.06, 0.05, 1.99], ["O", 0.04, 0.04, -2.18], ["Zn", 1.75, -0.92, -2.42], ["Zn", -1.63, -0.92, -2.51], ["Zn", 0.06, 2.01, -2.42], ["Zn", -1.57, -2.92, 0.35], ["Zn", -3.32, 0.13, 0.34], ["Zn", 1.72, -2.86, 0.33], ["Zn", -1.62, 2.93, 0.33], ["Zn", 3.4, 0.12, 0.34], ["Zn", 1.77, 2.91, 0.33], ["Zn", -1.62, -0.91, 2.87], ["Zn", 1.72, -0.91, 2.84]], "+2": [["O", 1.63, -0.93, -0.44], ["O", -1.63, -0.94, -0.44], ["O", 0.01, 1.88, -0.44], ["O", 0.0, 0.0, 1.99], ["O", 0.0, 0.0, -2.88], ["Zn", 0.0, 1.94, -2.53], ["Zn", 1.68, -0.97, -2.52], ["Zn", -1.68, -0.97, -2.52], ["Zn", -3.31, 0.04, 0.22], ["Zn", -1.63, -2.88, 0.22], ["Zn", 1.65, -2.88, 0.21], ["Zn", -1.68, 2.87, 0.22], ["Zn", 3.33, 0.03, 0.22], ["Zn", 1.69, 2.87, 0.22], ["Zn", 1.64, -0.95, 2.81], ["Zn", 0.0, 1.89, 2.82]]}}}, "notes": {"on all the methods": ["Charges from +4 to 0 were calculated, in a supercell of 72 atoms whose images lie 9.7 Å apart. There, at one mean-value k-point, away from Γ, VASP relaxed 44 defect structures with PBEsol, and then, with r²SCAN, the best at each charge that the defect held. A relaxation stops, often at its first step in the second functional, once it is predicted to gain under 4 meV more in the first or 8 meV in the second (16 after its first step), and that gain is counted. One that runs out of steps may have up to 50 meV left. The size correction (after Kumagai and Oba) uses a static permittivity of 8.8 to 9.7 by axis. Of the structures in PBEsol, 20 began from random distortions, at charges of +4, +3 and +2. Where PBEsol left other forms near the best there, the lowest few were relaxed in r²SCAN too. That stage found no clearly lower state that is counted. Since the first supercell's size can decide between close structures, two more of them, at charges of +3 and +2, were relaxed in r²SCAN in a larger one too. So were two that came of relaxing a winner's structure at a nearby charge in the first supercell, at charges of +4 and +2. For the charge +3 such a structure lies 0.24 eV (9% of HSE06's gap) below the earlier choice there, and 0.17 eV below it in the first supercell. It takes that one's place in both cells. A structure that was replaced didn't go on to the hybrids, in which it could be the lower.", "Only the nearest neighbours are listed, so longer bonds may be left out.", "Every value leaves out spin–orbit coupling, which in r²SCAN narrows the host's gap by 0.02 eV (2%).", "The host was relaxed with its symmetry kept. On a coarser k-mesh that both codes took, VASP's gap with the supercell's PAW files differs from our DFT code's in HSE06 by −0.058 eV (−2.3%), and in DD-RSH-CAM by −0.083 eV (−2.1%). The conduction-band bottom is set by our DFT code's gap, so depths below it from VASP's cells would change by as much against VASP's own.", "DD-RSH-CAM's share of exact exchange comes from the electronic permittivity in r²SCAN, and wasn't made self-consistent. Fitted to the screening in the random-phase approximation on r²SCAN's bands, its inverse range is 1.40 Å⁻¹.", "The search can still miss a lower structure. In 91 settled defects of a random sample, twelve further random starting structures at each charge that they held lowered the least energy at some Fermi level by over 0.1 eV in 11, in r²SCAN's first supercell. The median of those falls was 0.4 eV (17% of the gap), and the largest 1.9 eV. Counting unstable charges too, 27 of 424 states fell by over 0.1 eV. This record's values include no such further random structures.", "To scale any error here, 0.1 eV is 3.9% of this crystal's gap in HSE06. The tests and other runs of ours that the methods' notes cite mostly used earlier builds of the programs."], "on r²SCAN": ["Aligned by the mean electrostatic potential, HSE06's valence-band top lies 0.92 eV below r²SCAN's, and its conduction-band bottom 0.40 eV above r²SCAN's, whose gap is 1.23 eV with the supercell's settings. Unless it is said below, a deep level stays put while those edges move, so its depth changes by that edge's shift.", "With r²SCAN, VASP also relaxed the states that are stable or nearly so in a larger supercell, of 140 atoms whose images lie 12.4 Å apart, and corrected them likewise. That changed their energies by −0.30 eV at +4, −0.19 eV at +3 and −0.07 eV at +2. The results include those changes, while the structures and the relaxation that follows a capture are the first cell's. Any other charge takes the change of the nearest one that was repeated, or of that one's earlier structure where the larger cell chose another. Counting from the valence-band top, and with the structures that the larger cell chose, the first cell alone gave (+4/+3) at 0.37 eV; (+3/+2) at 1.19 eV; (+2/+1) not settled; (+1/0) not settled. A still larger cell might move (+4/+3), (+3/+2) and the formation energy by up to as much again, either way.", "The level (+2/+1) isn't given: a further electron may well be held like the one before it, but this method can't show how deeply. It isn't known whether the defect can turn negative.", "At a charge of +4, it has 4 O at 1.76 to 1.79 Å, where Zn had 4 O at 1.97 Å. At a charge of +3, with one unpaired electron and 84% of the atoms' spin on one Mo, it has 5 O at 1.81 to 2.18 Å, where Zn had 4 O at 1.97 Å, and lies 0.3 Å off the site, and one O atom has moved 0.8 Å towards the defect's site. At a charge of +2, with two unpaired electrons and 87% of the atoms' spin on one Mo, it has 4 O at 1.93 to 1.99 Å, where Zn had 4 O at 1.97 Å.", "At a charge of +2 the defect can capture a hole from the valence-band top, which frees 1.31 eV. The atoms then move, by 4.8 amu^½ Å in mass-weighted distance, and give 1.10 eV to phonons, so the emission peaks at 0.21 eV. Of that relaxation, 0.41 eV is the correction for the cell's size, mostly for the ions' polarisation beyond it. The motion and its forces are only those within the cell. The two states' parabolas cross 0.01 eV up, which is the classical barrier to capture without light. Any error in HSE06's gap passes into these energies. With the atoms held, the captured hole's level lies near its band as the supercell's own run has that, which needn't be at the edge from which these energies count. So it may be mixed with that band's states, which would weaken the forces, and the phonons' energy, the Huang–Rhys factor and any emission's width aren't settled. This isn't the light of a transition within Mo's own d or f shells, which wasn't calculated. By these energies so much of what the capture frees goes to phonons that it would hardly give light, so its peak is only for information. In our tests of an earlier version of this method in GaN, emission peaks were 0.15 to 0.9 eV too low, or 4 to 26% of its gap.", "Where Mo has a partly filled d or f shell, its levels are less sure, since r²SCAN misplaces such a shell.", "Whether a charge more negative than +1 is stable isn't known, since that turns on an energy that this method can't give.", "These numbers aren't settled, and are only for information. With the Fermi level at the valence-band top, the formation energy came out at −0.40 eV or less at a charge of +1 and 2.11 eV or less at 0. A bound isn't a run's energy, but that of the next charge with a weakly bound carrier added.", "O₂ is taken as no richer than at 1000 K and 1 bar, and all else is at 0 K. With the Fermi level less than 1.41 eV above the valence-band top its energy is below zero, so it would form until it had pushed the Fermi level back.", "The size correction reaches 4.2 eV in the first supercell, so the energy at a charge of +4 and +3 is less sure. The level (+4/+3) lies inside r²SCAN's own valence band, and would leave the gap if it moved with that edge to HSE06's. HSE06 often makes so wide a gap too narrow, by a few tenths of an eV or, in the widest, by over 2 eV, so levels may lie further from one edge or both than is given, and one just inside the true gap may be missed. The edges' error also passes into the formation energies of charged states, and of those with a shallow or localised carrier.", "The chemical potentials rest on energies at 0 K in r²SCAN, by our DFT code, of the elements, the host and any competing phases, each relaxed within its symmetry and searched for lower magnetic states in small cells. Those phases were picked from lists of known and predicted crystals by earlier calculations and learned potentials' estimates, so one may have been missed. Unmeasured cells that seem to be only the host with a little of the guest weren't counted.", "The potentials depend on a compound of which our lists have no measured structure. If it isn't really so stable, the defect would usually cost less."], "on HSE06": ["Our DFT code then relaxed the perfect cell and three of the defect's structures in HSE06, on the same lattice. The perfect cell's atoms moved by up to 0.01 Å, which gained 0.00 eV, and the defect's structures were given the same moves beforehand. The valence-band top and the gap of 2.54 eV are HSE06's by our DFT code for the crystal's own cell, whose atoms were relaxed likewise, but on a k-mesh and with its symmetry kept. That hardly changed the gap.", "At each structure's end our DFT code searched for a lower electronic state, with the net spin free. The atoms were held in that search, so it can miss a state that is lower only once they have moved. For the states that count it found none more than 0.03 eV lower.", "With r²SCAN, VASP also relaxed the states that are stable or nearly so in a larger supercell, of 140 atoms whose images lie 12.4 Å apart, and corrected them likewise. That changed their energies by −0.30 eV at +4, −0.19 eV at +3 and −0.07 eV at +2. HSE06 wasn't run in that cell, and its energies at those charges are given the same changes. A still larger cell might move a level by up to as much again, either way. Any other charge takes the change of the nearest one that was repeated, or of that one's earlier structure where the larger cell chose another.", "As the Fermi level rises through the gap, the defect's charge seems to go from +4 to +3, then +2, then +1, then 0. (+4/+3) lies 0.32 eV above the valence-band top and 2.23 eV below the conduction-band bottom. (+3/+2) lies 1.25 eV above the valence-band top and 1.30 eV below the conduction-band bottom. (+2/+1) isn't settled: at a charge of +1, a further electron may well be held like the one before it, but this method can't show by how much. (+1/0) isn't settled: at a charge of +1, a further electron may well be held like the one before it, but this method can't show by how much. It isn't known whether the defect can turn negative.", "Counting from the valence-band top, the study from r²SCAN's energies, in the same gap, has (+4/+3) at 0.48 eV; (+3/+2) at 1.31 eV; (+2/+1) not settled; (+1/0) not settled. Not all of that study's levels are settled.", "At a charge of +4, it has 4 O at 1.75 to 1.78 Å, where Zn had 4 O at 1.97 Å. At a charge of +3, with one unpaired electron and 77% of the atoms' spin on one Mo, it has 5 O at 1.79 to 2.16 Å, where Zn had 4 O at 1.97 Å, and lies 0.3 Å off the site, and one O atom has moved 0.8 Å towards the defect's site. At a charge of +2, with two unpaired electrons and 79% of the atoms' spin on one Mo, it has 4 O at 1.91 to 1.97 Å, where Zn had 4 O at 1.97 Å.", "The defect's own relaxation in HSE06 gained 0.06 eV at +4, 0.06 eV at +3 and 0.04 eV at +2.", "At a charge of +3 the defect can capture an electron from the conduction-band bottom, which frees 1.30 eV. The atoms then move, by 4.9 amu^½ Å in mass-weighted distance, and give 0.83 eV to phonons, so the emission peaks at 0.46 eV. Of that relaxation, 0.11 eV is the correction for the cell's size, mostly for the ions' polarisation beyond it. The motion and its forces are only those within the cell. By the forces that set off that motion, the phonons' mean energy is 80 meV. That makes the band 0.61 eV wide at half its height in the cold, and 0.64 eV at 300 K. The two states' parabolas cross 0.06 eV up, which is the classical barrier to capture without light. Any error in HSE06's gap passes into these energies. Stiff modes rule the phonons' mean energy, and far softer ones the atoms' motion, so that Huang–Rhys factor can't be trusted. This isn't the light of a transition within Mo's own d or f shells, which wasn't calculated. By these energies so much of what the capture frees goes to phonons that it would hardly give light, so its peak and width are only for information. This hybrid's light, as it's calculated here, wasn't checked against measurement.", "Where Mo has a partly filled d or f shell, its levels are less sure, since its starting structures and spins come from semilocal functionals, and a hybrid too can misplace such a shell.", "HSE06 often makes so wide a gap too narrow, by a few tenths of an eV or, in the widest, by over 2 eV, so levels may lie further from one edge or both than is given, and one just inside the true gap may be missed."], "on DD-RSH-CAM": ["Our DFT code then relaxed the perfect cell and three of the defect's structures in DD-RSH-CAM, on the same lattice. The perfect cell's atoms moved by up to 0.01 Å, which gained 0.01 eV, and the defect's structures were given the same moves beforehand. The valence-band top and the gap of 3.94 eV are DD-RSH-CAM's by our DFT code for the crystal's own cell, whose atoms were relaxed likewise, but on a k-mesh and with its symmetry kept. That hardly changed the gap. DD-RSH-CAM's share of exact exchange falls from 100% at short range to 23% at long range, which is the inverse of the crystal's electronic permittivity, and is half way between at 0.3 Å.", "At each structure's end our DFT code searched for a lower electronic state, with the net spin free. The atoms were held in that search, so it can miss a state that is lower only once they have moved. For the states that count it found none more than 0.03 eV lower.", "With r²SCAN, VASP also relaxed the states that are stable or nearly so in a larger supercell, of 140 atoms whose images lie 12.4 Å apart, and corrected them likewise. That changed their energies by −0.30 eV at +4, −0.19 eV at +3 and −0.07 eV at +2. DD-RSH-CAM wasn't run in that cell, and its energies at those charges are given the same changes. A still larger cell might move a level by up to as much again, either way. Any other charge takes the change of the nearest one that was repeated, or of that one's earlier structure where the larger cell chose another.", "As the Fermi level rises through the gap, the defect's charge seems to go from +4 to +3, then +2, then +1, then 0. (+4/+3) lies 1.12 eV above the valence-band top and 2.82 eV below the conduction-band bottom. (+3/+2) lies 1.93 eV above the valence-band top and 2.01 eV below the conduction-band bottom. (+2/+1) isn't settled: at a charge of +1, a further electron may well be held like the one before it, but this method can't show by how much. (+1/0) isn't settled: at a charge of +1, a further electron may well be held like the one before it, but this method can't show by how much. It isn't known whether the defect can turn negative.", "Counting from the valence-band top, the study from r²SCAN's energies, in HSE06's gap of 2.5 eV, has (+4/+3) at 0.48 eV; (+3/+2) at 1.31 eV; (+2/+1) not settled; (+1/0) not settled. That puts (+4/+3) 2.06 eV and (+3/+2) 1.23 eV below HSE06's conduction-band bottom. Not all of that study's levels are settled.", "At a charge of +4, it has 4 O at 1.75 Å, where Zn had 4 O at 1.97 Å. At a charge of +3, with one unpaired electron and 78% of the atoms' spin on one Mo, it has 5 O at 1.77 to 2.13 Å, where Zn had 4 O at 1.97 Å, and lies 0.3 Å off the site, and one O atom has moved 0.8 Å towards the defect's site. At a charge of +2, with two unpaired electrons and 80% of the atoms' spin on one Mo, it has 4 O at 1.90 to 1.96 Å, where Zn had 4 O at 1.97 Å.", "The defect's own relaxation in DD-RSH-CAM gained 0.16 eV at +4, 0.13 eV at +3 and 0.08 eV at +2.", "At a charge of +3 the defect can capture an electron from the conduction-band bottom, which frees 2.01 eV. The atoms then move, by 5.2 amu^½ Å in mass-weighted distance, and give 1.01 eV to phonons, so the emission peaks at 0.99 eV. Of that relaxation, 0.17 eV is the correction for the cell's size, mostly for the ions' polarisation beyond it. The motion and its forces are only those within the cell. By the forces that set off that motion, the phonons' mean energy is 88 meV. That makes the band 0.70 eV wide at half its height in the cold, and 0.73 eV at 300 K. The two states' parabolas cross 0.24 eV up, which is the classical barrier to capture without light. Any error in DD-RSH-CAM's gap passes into these energies. Stiff modes rule the phonons' mean energy, and far softer ones the atoms' motion, so that Huang–Rhys factor can't be trusted. This isn't the light of a transition within Mo's own d or f shells, which wasn't calculated. This hybrid's light, as it's calculated here, wasn't checked against measurement.", "Where Mo has a partly filled d or f shell, its levels are less sure, since its starting structures and spins come from semilocal functionals, and a hybrid too can misplace such a shell.", "In our tests on oxides of Zn, Cd or main-group metals, DD-RSH-CAM's gap was usually wider than the measured one, in nine of them by 0.7 eV on average. So this gap may be too wide, and levels may lie nearer one edge or both than is given."]}, "run_times": ["HSE06 single point, with a search for lower states, in our DFT code, 2 runs (72 atoms): 217 to 468 s each on 8 vCPUs (AMD EPYC).", "HSE06 relaxation, with a search for lower states, in our DFT code, 2 runs (72 atoms): 137 to 1,381 s each on 8 vCPUs (AMD EPYC, Intel Xeon).", "HSE06 band edges of the host in our DFT code (4 atoms): 7 s on 16 vCPUs (AMD EPYC).", "HSE06 relaxation of the host's own cell in our DFT code (4 atoms): 24 s on 8 vCPUs (Intel Xeon).", "HSE06 band edges of the host in our DFT code (4 atoms): 31 s on 8 vCPUs (Intel Xeon).", "HSE06 relaxation, with a search for lower states, in our DFT code (72 atoms): 17 s on one H100.", "HSE06 relaxation, with a search for lower states, in our DFT code (72 atoms): 27 s on one H200.", "DD-RSH-CAM single point, with a search for lower states, in our DFT code, 2 runs (72 atoms): 311 to 523 s each on 8 vCPUs (AMD EPYC).", "DD-RSH-CAM relaxation, with a search for lower states, in our DFT code, 2 runs (72 atoms): 222 to 4,303 s each on 8 vCPUs (AMD EPYC, Intel Xeon).", "DD-RSH-CAM band edges of the host in our DFT code (4 atoms): 9 s on 16 vCPUs (AMD EPYC).", "DD-RSH-CAM relaxation of the host's own cell in our DFT code (4 atoms): 46 s on 8 vCPUs (Intel Xeon).", "DD-RSH-CAM band edges of the host in our DFT code (4 atoms): 44 s on 8 vCPUs (Intel Xeon).", "DD-RSH-CAM relaxation, with a search for lower states, in our DFT code (72 atoms): 29 s on one H200.", "DD-RSH-CAM relaxation, with a search for lower states, in our DFT code (72 atoms): 44 s on one H100.", "HSE06 single point of a reference in our DFT code, 2 runs (1 to 2 atoms): 21 to 28 s each on 8 vCPUs (AMD EPYC).", "r²SCAN single point, with a search for lower states, in our DFT code, 4 runs (72 atoms): 30 to 98 s each on 8 vCPUs (AMD EPYC).", "r²SCAN single point of a reference in our DFT code, 2 runs (1 to 2 atoms): 4 to 6 s each on 8 vCPUs (AMD EPYC).", "G₀W₀ of the host in our DFT code (4 atoms): 5 s on 32 vCPUs (AMD EPYC).", "G₀W₀ of a doped supercell in our DFT code (72 atoms): 65 s on 16 vCPUs (AMD EPYC)."]}